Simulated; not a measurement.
{"material": "amorphous In₆₈Sn₃₂ oxide", "family": "amorphous oxide semiconductors", "design": {"base": "In", "second": "Sn", "second_percent": 32, "third": null, "third_percent": 0, "fourth": null, "fourth_percent": 0}, "nominal_atomic_percent": {"In": 25.56, "O": 62.41, "Sn": 12.03}, "method": "One cell of this glass, which learned potentials quenched from the melt and DFT then relaxed. One cell's values scatter about the glass's. Springs kept the hot anions from pairing. So fast a quench leaves more disorder than a real glass has, and the composition may really crystallise or unmix. VASP then calculated the cells in r²SCAN+rVV10 at one k-point, without spin. A cell counts as relaxed if no force is over 0.15 eV/Å. A learned potential proposes how the ions follow a strain or a field, and directions in which it slides are pinned. That can leave one cell's modulus a fifth too high. The moduli are Voigt's averages, an upper bound. Neighbours are counted within 1.32 times the cation's usual distance to its three nearest anions, and their means are over the cations. The mean bond length averages each kind of bond's median. The formation energy is from the elements' crystals and molecules, whose runs had their own cutoff and k-meshes, with no correction. The electrons' responses are plain r²SCAN's. ε∞ is from our DFT code, by perturbation theory on a 3×3×3 mesh, with the cells as VASP had relaxed them. The ions' part of κ is VASP's, with Born charges from a finite field at one k-point. The spectrum is VASP's, of independent electrons on a 3×3×3 mesh, with the empty bands raised by HSE06's shift. Tauc's line is fitted where α is 30,000 to 200,000 per cm, and no gap is given where it ends well below the cells' lowest transitions. The index is at 633 nm, from our DFT code's ε∞, with that spectrum's dispersion.", "check_against_measurements": {"summary": "Against measurements on dense films and bulk glasses of oxides and oxynitrides, this method's mean error, and its root-mean-square error in a change, were: density 1% low and 5% (45 cases); Young's modulus 18% low and 21% (29 cases); index 1% high and 3% (34 cases); dielectric constant κ 3% low and 37% (76 cases); Tauc gap 13% low and 23% (31 cases, and 1 with no value). Over amorphous materials of all sorts, they were 1% high and 2% for 50 bond lengths, and 1% high and 13% for 53 coordination numbers. No formation energy or thermal conductivity was compared. Those cases had ε∞ from VASP's finite field at one k-point, so the index and κ with our DFT code's ε∞ haven't been compared with measurements.", "properties": {"density": {"bar": "met", "least_change_taken_as_resolved": "12%"}, "Young's modulus": {"bar": "missed, with an error in a change of 21% (23% among films), against a bar of 11% and 64% for predicting no change", "least_change_taken_as_resolved": "26%"}, "refractive index": {"bar": "missed, with an error in a change of 4.1% among films, against a bar of 3.5% and 19% for predicting no change", "least_change_taken_as_resolved": "7%"}, "dielectric constant κ": {"bar": "missed, with an error in a change of 37% (45% among films), against a bar of 15% and 90% for predicting no change", "least_change_taken_as_resolved": "57%"}, "mean bond length": {"bar": "missed, with an error in a change of 2.7% among films, against a bar of 2% and 22% for predicting no change", "least_change_taken_as_resolved": "4%"}, "mean coordination number": {"bar": "missed, with an error in a change of 13% (15% among films), against a bar of 10% and 69% for predicting no change", "least_change_taken_as_resolved": "17%"}}}, "atoms_in_the_cell": {"In": 26, "O": 63, "Sn": 12}, "density_g_per_cm3": 6.592, "youngs_modulus_gpa": 100.313, "mean_coordination": 5.658, "mean_bond_length_angstrom": 2.13, "formation_energy_ev_per_atom": -1.752, "static_dielectric_constant": 14.17, "refractive_index": 2.153, "bulk_modulus_gpa": 99.583, "shear_modulus_gpa": 37.652, "electronic_dielectric_constant": 4.347, "hse06_gap_between_levels_at_gamma_ev": 2.097, "failures": [], "structure_from_the_learned_potential": {"cubic_cell_side_angstrom": 11.097, "positions_angstrom": {"In": [[1.705, 10.135, 8.178], [7.962, 5.935, 4.494], [6.234, 3.165, 4.36], [8.03, 0.241, 9.129], [2.405, 2.328, 9.396], [10.732, 7.281, 3.777], [3.956, 7.709, 9.63], [7.692, 10.853, 5.023], [1.128, 1.282, 5.568], [5.104, 5.609, 6.986], [9.986, 3.469, 3.349], [10.073, 6.959, 7.376], [1.17, 7.953, 0.739], [10.481, 1.932, 0.596], [9.647, 5.901, 0.838], [9.197, 3.057, 6.564], [4.316, 0.504, 5.484], [10.237, 10.318, 6.774], [2.222, 7.612, 6.444], [2.742, 2.286, 2.942], [0.88, 4.637, 6.397], [4.941, 10.753, 9.097], [4.871, 4.584, 10.153], [7.099, 7.698, 9.972], [5.25, 8.63, 3.717], [2.486, 10.834, 0.202]], "O": [[5.887, 3.721, 6.438], [3.055, 4.483, 2.771], [2.149, 9.421, 1.792], [0.38, 8.697, 7.05], [11.069, 3.076, 5.308], [6.437, 4.988, 3.425], [8.335, 9.689, 6.534], [1.364, 6.51, 2.301], [8.349, 7.495, 8.294], [9.765, 10.306, 8.892], [7.045, 7.479, 3.091], [7.73, 6.752, 0.697], [4.179, 9.546, 10.595], [7.947, 1.67, 7.391], [0.54, 0.658, 7.45], [2.388, 6.763, 10.703], [4.305, 3.016, 8.854], [6.678, 9.617, 8.727], [9.049, 3.817, 0.927], [6.566, 6.685, 5.894], [9.712, 5.501, 3.038], [10.528, 7.499, 10.581], [1.409, 3.721, 8.236], [1.112, 6.228, 4.954], [6.849, 3.845, 9.382], [0.308, 5.002, 10.958], [5.349, 6.643, 10.925], [3.687, 5.689, 8.679], [9.398, 7.168, 5.377], [9.973, 4.844, 7.139], [10.511, 10.712, 1.077], [3.442, 5.834, 5.772], [9.904, 0.488, 5.117], [1.203, 1.491, 10.86], [3.197, 8.699, 7.901], [1.031, 6.342, 7.788], [6.998, 1.451, 1.39], [4.813, 2.419, 3.077], [8.151, 9.351, 11.048], [5.935, 4.172, 0.811], [9.688, 1.63, 2.549], [8.917, 1.734, 10.329], [2.8, 4.086, 10.807], [2.405, 10.545, 5.747], [4.128, 10.599, 3.597], [2.944, 2.156, 5.089], [3.634, 1.049, 1.31], [3.039, 8.163, 4.488], [1.116, 9.556, 10.22], [0.27, 9.31, 3.999], [4.453, 6.941, 2.661], [5.91, 9.449, 5.53], [6.276, 1.028, 4.458], [1.237, 0.628, 3.425], [9.894, 7.954, 1.944], [6.146, 9.809, 2.14], [5.238, 0.739, 7.268], [5.686, 7.271, 8.306], [8.32, 3.662, 4.756], [2.98, 0.374, 9.147], [8.609, 10.028, 3.334], [0.793, 3.175, 2.163], [6.28, 1.204, 9.719]], "Sn": [[6.04, 5.992, 1.735], [10.38, 10.947, 3.134], [5.424, 0.662, 2.241], [7.424, 2.864, 0.072], [1.704, 4.723, 1.29], [1.727, 5.359, 9.403], [7.984, 8.799, 1.897], [10.171, 9.481, 10.619], [6.058, 2.451, 8.035], [2.935, 6.196, 3.812], [6.894, 8.36, 7.017], [2.203, 9.898, 3.759]]}}, "structure_relaxed_by_dft": {"cubic_cell_side_angstrom": 11.092, "positions_angstrom": {"In": [[1.703, 10.132, 8.181], [7.952, 5.934, 4.499], [6.23, 3.161, 4.36], [8.027, 0.244, 9.11], [2.408, 2.33, 9.405], [10.724, 7.276, 3.778], [3.954, 7.718, 9.638], [7.704, 10.882, 5.034], [1.162, 1.292, 5.584], [5.094, 5.607, 6.985], [9.988, 3.474, 3.362], [10.067, 6.944, 7.391], [1.141, 7.951, 0.749], [10.47, 1.937, 0.59], [9.637, 5.89, 0.827], [9.211, 3.039, 6.562], [4.346, 0.427, 5.5], [10.234, 10.304, 6.754], [2.218, 7.615, 6.445], [2.756, 2.284, 2.948], [0.884, 4.632, 6.406], [4.939, 10.759, 9.118], [4.872, 4.593, 10.138], [7.104, 7.691, 9.962], [5.255, 8.623, 3.716], [2.475, 10.829, 0.212]], "O": [[5.893, 3.728, 6.43], [3.059, 4.481, 2.779], [2.125, 9.423, 1.797], [0.38, 8.687, 7.051], [11.084, 3.072, 5.304], [6.463, 4.969, 3.397], [8.338, 9.646, 6.493], [1.369, 6.502, 2.303], [8.326, 7.469, 8.28], [9.757, 10.288, 8.868], [7.055, 7.48, 3.088], [7.724, 6.741, 0.691], [4.18, 9.545, 10.617], [7.936, 1.649, 7.365], [0.534, 0.663, 7.451], [2.373, 6.788, 10.697], [4.298, 3.028, 8.833], [6.674, 9.624, 8.719], [9.034, 3.817, 0.906], [6.524, 6.708, 5.861], [9.706, 5.503, 3.025], [10.499, 7.486, 10.548], [1.422, 3.722, 8.241], [1.102, 6.215, 4.952], [6.848, 3.851, 9.362], [0.31, 5.002, 10.952], [5.337, 6.643, 10.931], [3.675, 5.7, 8.672], [9.402, 7.134, 5.387], [9.978, 4.82, 7.176], [10.491, 10.714, 1.069], [3.441, 5.829, 5.762], [9.879, 0.509, 5.122], [1.208, 1.502, 10.877], [3.203, 8.702, 7.902], [1.033, 6.344, 7.79], [7.009, 1.44, 1.385], [4.829, 2.442, 3.042], [8.142, 9.349, 11.042], [5.937, 4.165, 0.794], [9.68, 1.641, 2.548], [8.921, 1.728, 10.305], [2.811, 4.097, 10.812], [2.405, 10.523, 5.753], [4.124, 10.583, 3.584], [2.992, 2.125, 5.09], [3.636, 1.044, 1.305], [3.023, 8.158, 4.481], [1.108, 9.552, 10.215], [0.26, 9.312, 4.005], [4.462, 6.923, 2.672], [5.866, 9.475, 5.541], [6.269, 1.027, 4.446], [1.237, 0.636, 3.44], [9.907, 7.963, 1.933], [6.157, 9.81, 2.143], [5.232, 0.741, 7.285], [5.678, 7.267, 8.308], [8.322, 3.655, 4.771], [2.975, 0.375, 9.152], [8.611, 10.027, 3.341], [0.794, 3.182, 2.178], [6.276, 1.22, 9.724]], "Sn": [[6.04, 5.983, 1.725], [10.375, 10.958, 3.131], [5.427, 0.665, 2.241], [7.416, 2.854, 0.056], [1.704, 4.717, 1.293], [1.728, 5.368, 9.405], [7.989, 8.806, 1.898], [10.159, 9.476, 10.602], [6.052, 2.456, 8.024], [2.927, 6.195, 3.81], [6.873, 8.366, 7.012], [2.197, 9.895, 3.759]]}}, "run_times": ["r²SCAN response to a field in our DFT code, 4 runs (96 to 101 atoms): 29 to 35 s each on one H100."]}